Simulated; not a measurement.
{"formula": "Gd2W2O7", "space_group": "I4_1/a", "property": "Raman spectrum", "method": {"name": "harmonic modes at Γ, from force constants by displacements in r²SCAN+U", "program": "The DFT code, with our own scripts for the modes and their symmetries", "known_error": "In our tests on 11 magnets with a gap, ten of them with a U, half of 62 measured Raman lines were met within 1.2%, and nine in ten within 3.8%."}, "notes": ["Only a few kinds of bond are examined in naming a mode's motion, so it may also stretch others.", "Scattering by magnons is left out.", "The values leave out spin–orbit coupling.", "The remaining notes are on the crystal's structure and ground state.", "The gap in r²SCAN+U may be too narrow, but a U on Mo or W can also open a gap in a crystal that is really a metal.", "The magnetic orders were compared without spin–orbit coupling, which is strong on W, and can change which is lowest.", "r²SCAN+U can choose the wrong magnetic order, or give one to a crystal that really has none.", "With a U, an order of the d orbitals can distort a crystal far more than it really does."], "caution": "The crystal's structure or ground state is in some doubt; see the notes after the results.", "structure": {"origin_choice": 2, "cell": {"a": 7.36, "c": 10.382}, "sites": [["Gd", "8c", 0, 0, 0], ["W", "8d", 0, 0, 0.5], ["O", "4a", 0, 0.25, 0.125], ["O", "8e", 0, 0.25, 0.4142], ["O", "16f", 0.209, 0.0348, 0.6332]], "relaxed_in": "r²SCAN+U (U = 3 eV on W)", "starting_structure": "a guess, made by putting other elements into another crystal's structure, and relaxing or resizing it with learned potentials"}, "values": {"lines_allowed_by_symmetry": 15, "strongest_line_cm-1": null, "strongest_line_percent_of_area": null, "strongest_line_efficiency_1e-9_per_cm_per_sr": null, "total_efficiency_1e-9_per_cm_per_sr": null, "lines": [{"frequency_cm-1": 199, "symmetry": "Eg", "kinetic_energy_and_motion": "O 100%"}, {"frequency_cm-1": 250, "symmetry": "Ag", "kinetic_energy_and_motion": "O 100%"}, {"frequency_cm-1": 307, "symmetry": "Bg", "kinetic_energy_and_motion": "O 100%"}, {"frequency_cm-1": 322, "symmetry": "Ag", "kinetic_energy_and_motion": "O 100%"}, {"frequency_cm-1": 334, "symmetry": "Eg", "kinetic_energy_and_motion": "O 100%"}, {"frequency_cm-1": 361, "symmetry": "Bg", "kinetic_energy_and_motion": "O 100%"}, {"frequency_cm-1": 386, "symmetry": "Bg", "kinetic_energy_and_motion": "O 100%"}, {"frequency_cm-1": 391, "symmetry": "Eg", "kinetic_energy_and_motion": "O 100%"}, {"frequency_cm-1": 507, "symmetry": "Ag", "kinetic_energy_and_motion": "O 100%"}, {"frequency_cm-1": 535, "symmetry": "Bg", "kinetic_energy_and_motion": "O 100%"}, {"frequency_cm-1": 535, "symmetry": "Eg", "kinetic_energy_and_motion": "O 100%"}, {"frequency_cm-1": 586, "symmetry": "Eg", "kinetic_energy_and_motion": "O 100%; stretches W–O"}, {"frequency_cm-1": 621, "symmetry": "Ag", "kinetic_energy_and_motion": "O 100%; stretches W–O"}, {"frequency_cm-1": 743, "symmetry": "Bg", "kinetic_energy_and_motion": "O 100%; stretches W–O"}, {"frequency_cm-1": 748, "symmetry": "Eg", "kinetic_energy_and_motion": "O 100%; stretches W–O"}], "optical_modes_by_where_symmetry_allows_them": {"Raman": "4Ag + 5Bg + 6Eg", "infrared": "10Au + 11Eu", "neither Raman nor infrared": "10Bu"}}, "ground_state": {"method": "r²SCAN+U", "program": "dft", "energy_above_hull_meV_per_atom": 39, "magnetic_order": "ferromagnetic", "kind_of_order_is_decided_in_this_method": false}, "notes_on_the_results": {"notes": ["The lines' areas aren't calculated. The DFT code gives a magnet's only in a GGA, and in PBEsol without a U this one has no gap, or almost none.", "A separate calculation of its harmonic spectrum, by frozen waves, found no imaginary mode at its own wavevectors.", "The remaining notes are on the crystal's structure and ground state.", "The crystal's relaxation began in space group Fd-3m with 22 atoms in the primitive cell, and didn't keep that symmetry.", "The lowest calculated mixture of competing phases rests on the fitted energy of W, with which that metal's compounds are usually off by 0.1 eV for each of its atoms, and seldom by over 0.3. Alloys and other metal-rich compounds of W are left out in r²SCAN+U, and one of them might lower the mixture.", "The magnetic order is undecided, since the lowest states are too close to rank with confidence."]}, "run_times": {"this_property": ["r²SCAN+U finite-difference Γ-point phonons with their ground state (22 atoms, 4×4×4 k-mesh, spin-polarised): 10 min on 16 vCPUs (Intel Xeon).", "PBEsol single point (22 atoms, 3×3×3 k-mesh, spin-polarised): 5 s on 4 vCPUs (AMD EPYC).", "Together these used 2.7 vCPU-hours."]}}